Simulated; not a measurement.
{"title": "On SnF₄(001), one Sn atom takes 2 acnac in exchange for the surface's halide", "sort": "ligand exchange", "process": "A model of a step in thermal atomic layer etching. Materials and reagents are varied systematically, so this pair needn't be a known or workable etch.", "surface": "SnF₄(001). The reacting atom is one of the top Sn atoms, chosen for its low coordination. It starts with 6 F as neighbours, of which 2 F are terminal.", "notation": "Each energy is that of its equation's right side less the left, so it's negative where energy is released. What isn't in square brackets is a gas. acnac is 4-iminopent-2-en-2-olate.", "series": [{"series": "On fluorides and fluorinated surfaces, a metal atom takes 2 acnac in exchange for the surface's halide", "what_changes": "the surface", "here": "SnF₄(001)"}, {"series": "On SnF₄(001), one Sn atom takes 2 of an anionic ligand in exchange for the surface's halide", "what_changes": "the ligand", "here": "acnac"}, {"series": "On SnF₄(001), one Sn atom takes one acnac after another", "what_changes": "their number", "here": 2}], "method": {"slab": "The slab was cut from the crystal, at r²SCAN+rVV10's lattice, as a stoichiometric and nonpolar one whose ending the learned potential PET-MAD chose. Both its sides were relaxed in r²SCAN+rVV10 before its lowest atoms were held. For this record DFT relaxed all but the 40 held atoms of the slab's 150 (Sn₃₀F₁₂₀), in a periodic cell of 12.84 by 12.84 Å at 90° (1.65 nm²) that is 30 Å high.", "dft": "Plane-wave PAW DFT in our DFT code, with a cutoff of 570 eV (around which the plane waves fade out), the Γ point alone, Gaussian smearing of 0.02 eV and a dipole correction. Each gas is one molecule in a box, at the same cutoff. Structures were converged on r²SCAN+rVV10's own forces, to 0.03 eV/Å unless a doubt says otherwise, by our optimiser, in which a learned potential only chooses the next point. Each energy is then a single point with a search for lower electronic states, magnetic ones included. The values in HSE06-D3(BJ), rev-vdW-DF2, RPBE and ωB97M-V are such single points on r²SCAN+rVV10's structures, and not those methods' own minima or saddles. RPBE has no dispersion term, so can put a state that dispersion binds, as it does a large adsorbed molecule, far too high.", "search": "Each changed surface was searched with the potential PET-MAD-S 1.6, learned from r²SCAN without spin, with D3(BJ) added, in 144 to 480 relaxations from random starts, short hot dynamics, ligands placed anew and hops of anions. Only forms in which every ligand is whole and bonded to the reacting atom, and no other metal atom has moved by over 1.6 Å, were counted. Those counts include a deeper search, from new starts and with more moves of anions, for the surface with 2 acnac on its Sn atom and 2 F fewer and the surface without its Sn atom and 4 F. The vacancy was also searched without the limit on moves, which gained 0.1 eV at most. Molecules' shapes and spins were searched with the learned potential OrbMol-v2. DFT relaxed the lowest one or few of each, and its own lowest is given. A lower form may exist.", "crystal": "The bulk crystal is SnF₄ in the space group I4/mmm, relaxed in r²SCAN+rVV10, with a 6×6×7 mesh of k-points."}, "known_errors": ["This sort missed our check against the temperatures at which chlorosilanes and TiCl₄ begin to etch fluoride powders, which tests only an order. Over 17 cases, the energy of an atom's whole removal from one flat face in r²SCAN+rVV10 put 28 of 38 like pairs (74%) in the measured order, where the mark was 75% and chance gives 50%. Those cases rest on seven slabs, and no other ligand or sort of surface was tested.", "A search with twice the effort and another seed led DFT to a form of one of the changed surfaces over 0.1 eV lower in 11 of 46 repeated cases (by up to 1.33 eV). Those repeats were made without any deeper search. On halides, slabs with 1.5 to 2.1 times the atoms changed 12 cases' energies by 0.076 eV on average (2.1% of their mean size), and by at most 0.22. VASP, on the same structures and where it found the same total moments, changed 26 cases' energies by 0.035 eV on average (1.3% of their mean size), and by at most 0.18. A finer k-mesh changed 24 cases' energies by 0.007 eV on average (0.2% of their mean size), and by at most 0.08.", "With two or more ligands on the atom, one search alone can miss a far lower form. ", "Molecules and crystals passed our check of the changes between like cases, against measured or tabulated enthalpies, which include the vibrations that these energies lack. r²SCAN+rVV10's mean errors, with their shares of the enthalpies' mean size, were 0.17 eV (5%) for 19 sublimations of halides, 0.10 eV (9%) for 13 gaseous dimers and adducts, 0.31 eV (33%) for 9 gas reactions that each exchange two to four F for Cl (half of it from InF₃ alone) and 0.33 eV (35%) for 4 reactions that form gaseous acetylacetonates. In the first two groups its values mostly lie above the enthalpies. On r²SCAN+rVV10's structures the four shares were 4, 8, 50 and 52% in HSE06-D3(BJ); 11, 10, 39 and 46% in rev-vdW-DF2; 43, 42, 41 and 53% in RPBE; 4, 5, 35 and 24% in ωB97M-V.", "Energies are electronic ones, extrapolated to no smearing, with no zero-point, thermal or entropy terms and no spin–orbit coupling. They hold for this slab and coverage, and the slab's size wasn't varied for this case.", "These are differences between minima. No barrier was calculated, nor any decomposition of the ligands, and each gas is the one written molecule, though some would condense or form larger ones."], "values": [{"quantity": "energy to take up the last ligand from its acid", "definition": "[the surface with 1 acnac on its Sn atom and 1 F fewer] + Hacnac → [the surface with 2 acnac on its Sn atom and 2 F fewer] + HF", "eV": {"r²SCAN+rVV10": -0.17, "HSE06-D3(BJ)": -0.41, "rev-vdW-DF2": -0.36, "RPBE": -0.22, "ωB97M-V": -0.28}, "agreement": "The 4 methods with dispersion agree on the sign, and span 0.24 eV, or 141% of r²SCAN+rVV10's value. RPBE, without dispersion, has the same sign as r²SCAN+rVV10."}, {"quantity": "energy for the atom to leave with its ligands", "definition": "[the surface with 2 acnac on its Sn atom and 2 F fewer] → [the surface without its Sn atom and 4 F] + SnF₂(acnac)₂", "eV": {"r²SCAN+rVV10": 4.43, "HSE06-D3(BJ)": 4.16, "rev-vdW-DF2": 3.58, "RPBE": 1.44, "ωB97M-V": 4.33}, "agreement": "The 4 methods with dispersion agree on the sign, and span 0.85 eV, or 19% of r²SCAN+rVV10's value. RPBE, without dispersion, has the same sign as r²SCAN+rVV10."}, {"quantity": "energy for the atom to leave as its plain halide", "definition": "[the starting surface] → [the surface without its Sn atom and 4 F] + SnF₄", "eV": {"r²SCAN+rVV10": 4.56, "HSE06-D3(BJ)": 4.04, "rev-vdW-DF2": 3.28, "RPBE": 1.47, "ωB97M-V": 4.3}, "agreement": "The 4 methods with dispersion agree on the sign, and span 1.28 eV, or 28% of r²SCAN+rVV10's value. RPBE, without dispersion, has the same sign as r²SCAN+rVV10."}, {"quantity": "energy of the whole removal from this site", "definition": "[the starting surface] + 2 Hacnac → [the surface without its Sn atom and 4 F] + SnF₂(acnac)₂ + 2 HF", "eV": {"r²SCAN+rVV10": 3.46, "HSE06-D3(BJ)": 2.99, "rev-vdW-DF2": 2.42, "RPBE": 1.18, "ωB97M-V": 3.18}, "agreement": "The 4 methods with dispersion agree on the sign, and span 1.04 eV, or 30% of r²SCAN+rVV10's value. RPBE, without dispersion, has the same sign as r²SCAN+rVV10."}, {"quantity": "energy of the whole removal from the bulk crystal", "definition": "[one Sn atom's share of the bulk crystal] + 2 Hacnac → SnF₂(acnac)₂ + 2 HF", "eV": {"r²SCAN+rVV10": 1.03, "HSE06-D3(BJ)": 0.69, "rev-vdW-DF2": 0.61, "RPBE": 0.01, "ωB97M-V": 0.84}, "agreement": "The 4 methods with dispersion agree on the sign, and span 0.42 eV, or 41% of r²SCAN+rVV10's value."}], "notes": ["With 2 acnac, the Sn atom has moved 2.9 Å from its site, and is already partly removed."], "states": {"about": "All of these are r²SCAN+rVV10's, unless a key names another method. An atom's number is its place in the cell, and a bonded neighbour is any atom within about 1.3 times the sum of the covalent radii. A slab's gap and edges are those of the whole thin slab at its k-points, surface states and underside included, so they aren't the material's own. Where a molecule has no bound empty level, its LUMO is a state of its box. The dipole is the whole cell's, and is positive where its positive end is on top. Numbers differ from state to state. Positions are those of the reacting atom, its ligands and their bonded neighbours, or of the atoms around a vacancy, with the vacuum along +z.", "each": [{"state": "the starting surface", "formula": "Sn₃₀F₁₂₀", "bonded_neighbours_Å": {"Sn13": "F79 1.87, F80 1.89, F78 2.03, F83 2.03, F117 2.03, F92 2.03"}, "bonds_that_tie_it_to_the_surface_Å": {"Sn13": [2.03, 2.03, 2.03, 2.03]}, "bader_charges_e": {"Sn13": 2.87}, "gap_eV": {"r²SCAN+rVV10": 4.47, "HSE06-D3(BJ)": 5.94}, "band_edges_from_the_vacuum_eV": {"r²SCAN+rVV10": {"highest_filled": -11.32, "lowest_empty": -6.85}, "HSE06-D3(BJ)": {"highest_filled": -12.55, "lowest_empty": -6.61}}, "dipole_e_Å": 0.0, "positions_Å": "Sn13 6.42 0.00 15.54; F78 7.06 1.93 15.56; F79 6.42 0.00 17.41; F80 6.42 0.00 13.65; F83 8.35 -0.64 15.56; F92 5.78 -1.93 15.56; F117 4.49 0.64 15.56"}, {"state": "the surface with 1 acnac on its Sn atom and 1 F fewer", "formula": "Sn₃₀C₅H₈NOF₁₁₉", "other_starts_relaxed_by_dft_lie_higher_by_eV": [0.0, 0.5, 0.51], "bonded_neighbours_Å": {"Sn13": "F79 1.90, F91 2.12, F116 2.12, F82 2.17, F78 2.18, N156 2.04, O150 2.09"}, "bonds_that_tie_it_to_the_surface_Å": {"Sn13": [2.12, 2.12, 2.17, 2.18]}, "ligands'_bonds_to_metal_atoms_Å": ["acnac: O150–Sn13 2.09, N156–Sn13 2.04"], "rise_from_its_starting_place_Å": 0.38, "bader_charges_e": {"Sn13": 2.73, "O150": -1.23, "N156": -1.32, "sum over the ligands": -0.37}, "gap_eV": {"r²SCAN+rVV10": 1.53, "HSE06-D3(BJ)": 2.28}, "dipole_e_Å": 1.35}, {"state": "the surface with 2 acnac on its Sn atom and 2 F fewer", "formula": "Sn₃₀C₁₀H₁₆N₂O₂F₁₁₈", "other_starts_relaxed_by_dft_lie_higher_by_eV": [0.39, 0.41, 0.55], "bonded_neighbours_Å": {"Sn13": "N155 2.02, N170 2.05, O164 2.04, O149 2.04, F91 2.17, F82 2.18"}, "bonds_that_tie_it_to_the_surface_Å": {"Sn13": [2.17, 2.18]}, "ligands'_bonds_to_metal_atoms_Å": ["acnac: O149–Sn13 2.04, N155–Sn13 2.02", "acnac: O164–Sn13 2.04, N170–Sn13 2.05"], "rise_from_its_starting_place_Å": 2.45, "bader_charges_e": {"Sn13": 2.56, "O149": -1.24, "N155": -1.36, "O164": -1.24, "N170": -1.33, "sum over the ligands": -0.78}, "gap_eV": {"r²SCAN+rVV10": 1.5, "HSE06-D3(BJ)": 2.24}, "band_edges_from_the_vacuum_eV": {"r²SCAN+rVV10": {"highest_filled": -6.12, "lowest_empty": -4.62}, "HSE06-D3(BJ)": {"highest_filled": -6.6, "lowest_empty": -4.36}}, "dipole_e_Å": 2.01, "positions_Å": "Sn13 7.03 -1.37 17.98; F82 8.38 -1.00 16.32; F91 5.98 -2.16 16.26; O149 5.43 -1.80 19.18; C150 4.50 -0.98 19.57; C151 3.40 -1.64 20.33; C152 4.47 0.37 19.29; C153 5.31 1.04 18.39; C154 5.07 2.49 18.15; N155 6.32 0.50 17.73; H156 3.81 -2.27 21.12; H157 2.71 -0.92 20.75; H158 2.85 -2.30 19.65; H159 3.65 0.94 19.70; H160 5.85 3.08 18.66; H161 5.17 2.70 17.09; H162 4.09 2.81 18.50; H163 6.72 1.08 16.99; O164 8.49 -0.60 19.19; C165 9.33 -1.24 19.94; C166 10.33 -0.37 20.60; C167 9.32 -2.61 20.13; C168 8.49 -3.54 19.48; C169 8.53 -4.96 19.97; N170 7.69 -3.26 18.46; H171 10.95 -0.92 21.31; H172 10.97 0.06 19.82; H173 9.83 0.46 21.10; H174 10.01 -3.01 20.85; H175 8.35 -4.97 21.04; H176 7.80 -5.59 19.46; H177 9.52 -5.38 19.79; H178 7.10 -4.03 18.16"}, {"state": "Hacnac", "formula": "C₅H₉NO", "bonded_neighbours_Å": {"H1": "N8 1.02"}, "bader_charges_e": {"H1": 0.51, "O2": -1.21, "N8": -1.28}}, {"state": "HF", "formula": "HF", "bonded_neighbours_Å": {"H1": "F2 0.92"}, "bader_charges_e": {"H1": 0.72, "F2": -0.72}}, {"state": "the surface without its Sn atom and 4 F", "formula": "Sn₂₉F₁₁₆", "other_starts_relaxed_by_dft_lie_higher_by_eV": [0.0, 0.07, 0.16], "bonded_neighbours_Å": {"F82": "Sn4 1.90", "F78": "Sn21 1.90", "F77": "Sn10 1.86", "F79": "Sn20 1.90", "Sn21": "F113 1.88, F78 1.90, F114 1.92, F123 2.08, F112 2.10, F143 2.13", "Sn15": "F92 1.86, F93 1.88, F102 2.00, F124 2.01, F91 2.04", "Sn10": "F77 1.86, F70 1.88, F67 2.00, F68 2.01, F69 2.04", "Sn20": "F105 1.89, F79 1.90, F111 2.02, F75 2.03, F99 2.04, F110 2.04"}, "gap_eV": {"r²SCAN+rVV10": 3.42, "HSE06-D3(BJ)": 4.88}, "dipole_e_Å": 0.05, "positions_Å": "Sn10 7.72 16.62 15.20; Sn15 5.11 9.08 15.18; Sn20 5.14 15.41 11.73; Sn21 2.71 14.12 15.61; F77 7.22 15.30 16.40; F78 4.50 13.52 15.63; F79 5.30 15.49 13.62; F82 8.34 12.18 15.63"}, {"state": "SnF₂(acnac)₂", "formula": "SnC₁₀H₁₆N₂O₂F₂", "other_starts_relaxed_by_dft_lie_higher_by_eV": [0.14], "bonded_neighbours_Å": {"Sn1": "F3 1.95, F2 1.95, O19 2.10, O4 2.10, N10 2.11, N25 2.11"}, "bader_charges_e": {"Sn1": 2.65, "F2": -0.76, "F3": -0.76, "O4": -1.24, "N10": -1.32, "O19": -1.24, "N25": -1.32}, "homo_lumo_gap_eV": {"r²SCAN+rVV10": 3.62, "HSE06-D3(BJ)": 4.42}, "positions_Å": "Sn1 8.23 11.15 10.90; F2 6.37 11.28 10.36; F3 7.93 11.32 12.81; O4 10.26 10.74 11.28; C5 10.79 9.62 11.60; C6 12.23 9.72 12.01; C7 10.17 8.38 11.57; C8 8.84 8.12 11.18; C9 8.36 6.70 11.23; N10 8.00 9.06 10.81; H11 12.67 8.76 12.25; H12 12.30 10.38 12.88; H13 12.80 10.20 11.21; H14 10.76 7.52 11.86; H15 8.03 6.47 12.25; H16 7.52 6.55 10.55; H17 9.16 6.00 10.98; H18 7.07 8.73 10.57; O19 8.79 11.19 8.88; C20 8.93 12.22 8.12; C21 9.11 11.89 6.66; C22 8.94 13.55 8.53; C23 8.80 14.01 9.85; C24 8.84 15.49 10.08; N25 8.63 13.22 10.88; H26 9.96 11.21 6.55; H27 8.22 11.35 6.31; H28 9.26 12.77 6.05; H29 9.08 14.30 7.76; H30 7.83 15.90 9.94; H31 9.15 15.72 11.10; H32 9.50 15.99 9.38; H33 8.53 13.68 11.78"}, {"state": "SnF₄", "formula": "SnF₄", "bonded_neighbours_Å": {"Sn1": "F5 1.88, F4 1.88, F2 1.88, F3 1.88"}, "bader_charges_e": {"Sn1": 2.72, "F5": -0.68}}]}, "run_times": ["r²SCAN+rVV10 relaxation in our DFT code, with the learned potential PET-MAD choosing the steps, 18 runs (145 to 178 atoms): 55 to 308 s each on 16 vCPUs (AMD EPYC, AMD EPYC 9755, Intel Xeon).", "r²SCAN+rVV10 single point in our DFT code, with a search for lower electronic states, 18 runs (145 to 178 atoms): 74 to 387 s each on 16 vCPUs (AMD EPYC, AMD EPYC 9755, Intel Xeon, Intel Xeon 6975P-C).", "search for low forms with the learned potential PET-MAD and D3(BJ), 7 runs (145 to 178 atoms): 1,946 to 8,498 s each on 16 vCPUs (AMD EPYC, Intel Xeon).", "search for low forms with the learned potential PET-MAD and D3(BJ) (150 atoms): 3,029 s on 32 vCPUs (AMD EPYC).", "rev-vdW-DF2 single point in our DFT code, with a search for lower electronic states, 5 runs (145 to 178 atoms): 54 to 119 s each on 16 vCPUs (AMD EPYC).", "RPBE single point in our DFT code, with a search for lower electronic states, 5 runs (145 to 178 atoms): 41 to 239 s each on 16 vCPUs (AMD EPYC, Intel Xeon).", "HSE06-D3(BJ) single point in our DFT code, with a search for lower electronic states, 2 runs (145 to 150 atoms): 19 to 20 s each on one H200.", "ωB97M-V single point in our DFT code, with a search for lower electronic states, 2 runs (145 to 150 atoms): 34 to 40 s each on one H200.", "HSE06-D3(BJ) single point in our DFT code, with a search for lower electronic states, 2 runs (164 to 178 atoms): 22 to 24 s each on one H100.", "ωB97M-V single point in our DFT code, with a search for lower electronic states, 2 runs (164 to 178 atoms): 54 to 55 s each on one H100.", "search for a molecule's low forms with the learned potential OrbMol-v2, 4 runs (2 to 33 atoms): 13 to 328 s each on 8 vCPUs (AMD EPYC, Intel Xeon).", "r²SCAN+rVV10 relaxation of a molecule in our DFT code, with the learned potential OrbMol-v2 choosing the steps, 5 runs (2 to 33 atoms): 12 to 163 s each on 16 vCPUs (AMD EPYC, Intel Xeon).", "r²SCAN+rVV10 single point of a molecule in our DFT code, with a search for lower electronic states, 3 runs (2 to 16 atoms): 32 to 53 s each on 8 vCPUs (AMD EPYC).", "rev-vdW-DF2 single point of a molecule in our DFT code, with a search for lower electronic states, 3 runs (2 to 16 atoms): 18 to 33 s each on 8 vCPUs (AMD EPYC).", "RPBE single point of a molecule in our DFT code, with a search for lower electronic states, 3 runs (2 to 16 atoms): 9 to 18 s each on 8 vCPUs (AMD EPYC).", "HSE06-D3(BJ) single point of a molecule in our DFT code, with a search for lower electronic states, 2 runs (5 to 16 atoms): 10 to 19 s each on one H200.", "ωB97M-V single point of a molecule in our DFT code, with a search for lower electronic states, 2 runs (5 to 16 atoms): 13 to 20 s each on one H200.", "HSE06-D3(BJ) single point of a molecule in our DFT code, with a search for lower electronic states (2 atoms): 19 s on 8 vCPUs (AMD EPYC).", "ωB97M-V single point of a molecule in our DFT code, with a search for lower electronic states (2 atoms): 66 s on 8 vCPUs (AMD EPYC).", "r²SCAN+rVV10 single point of a molecule in our DFT code, with a search for lower electronic states, 2 runs (33 atoms): 162 to 197 s each on 16 vCPUs (Intel Xeon).", "rev-vdW-DF2 single point of a molecule in our DFT code, with a search for lower electronic states (33 atoms): 64 s on 16 vCPUs (Intel Xeon).", "RPBE single point of a molecule in our DFT code, with a search for lower electronic states (33 atoms): 95 s on 16 vCPUs (Intel Xeon).", "HSE06-D3(BJ) single point of a molecule in our DFT code, with a search for lower electronic states (33 atoms): 13 s on one H100.", "ωB97M-V single point of a molecule in our DFT code, with a search for lower electronic states (33 atoms): 38 s on one H100.", "HSE06-D3(BJ) single point in our DFT code, with a search for lower electronic states (145 atoms): 587 s on 16 vCPUs (Intel Xeon 6975P-C).", "ωB97M-V single point in our DFT code, with a search for lower electronic states (145 atoms): 1,337 s on 16 vCPUs (AMD EPYC).", "r²SCAN+rVV10 single point of the bulk crystal in our DFT code, with a search for lower electronic states (5 atoms): 7 s on 16 vCPUs (AMD EPYC).", "rev-vdW-DF2 single point of the bulk crystal in our DFT code, with a search for lower electronic states (5 atoms): 5 s on 16 vCPUs (AMD EPYC).", "RPBE single point of the bulk crystal in our DFT code, with a search for lower electronic states (5 atoms): 6 s on 16 vCPUs (AMD EPYC).", "HSE06-D3(BJ) single point of the bulk crystal in our DFT code, with a search for lower electronic states (5 atoms): 16 s on one H200.", "ωB97M-V single point of the bulk crystal in our DFT code, with a search for lower electronic states (5 atoms): 18 s on one H100."]}